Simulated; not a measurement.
{"formula": "La2Te4O11", "space_group": "C2/c", "property": "band gap", "method": {"name": "HSE06, without phonons or spin–orbit coupling, but for the values that name the coupling", "program": "dft"}, "notes": ["HSE06's band edges were sought on its k-mesh, at points where the ground state's bands lie at or near their edges, and where its own levels pointed to a narrower gap. So a place that symmetry doesn't fix is usually taken from those bands, and is only rough.", "The change that spin–orbit coupling makes to the gap is from HSE06 made self-consistent with it.", "Coordinates of k are in the reciprocal axes of the conventional cell."], "structure": {"cell": {"a": 12.864, "b": 5.318, "c": 16.556, "beta": 105.32}, "sites": [["La", "8f", 0.1184, 0.2453, 0.038], ["Te", "8f", 0.1177, 0.2278, 0.7019], ["Te", "8f", 0.1324, 0.2203, 0.3723], ["O", "4e", 0, 0.651, 0.25], ["O", "8f", 0.0261, 0.0968, 0.6026], ["O", "8f", 0.075, 0.3754, 0.4527], ["O", "8f", 0.1443, 0.4508, 0.1717], ["O", "8f", 0.2066, 0.0389, 0.9411], ["O", "8f", 0.2513, 0.4281, 0.3722]], "relaxed_in": "r²SCAN", "starting_structure": "a measured one from the Crystallography Open Database"}, "values": {"band_gap_eV": 4.7, "gap_type": "indirect", "valence_top_at": "Γ", "conduction_bottom_at": "near k = (0, 0.42, 0)", "least_direct_gap_eV": 4.87, "least_direct_gap_at": "near k = (1, 0.33, 0)", "band_gap_with_spin_orbit_eV": 4.67, "least_direct_gap_with_spin_orbit_eV": 4.84}, "ground_state": {"method": "r²SCAN", "program": "dft", "energy_above_hull_meV_per_atom": 0, "band_gap_eV": 3.87, "band_gap_with_spin_orbit_eV": 3.84, "magnetic_order": "none"}, "notes_on_the_results": {"on_the_method": {"known_error": "In our tests on crystals other than halides to which it gave 4 to 6 eV, HSE06 missed 14 measured band gaps by 0.4 eV on average, nearly always too narrow, and 28 edges of absorption by as much, either way."}}, "run_times": {"this_property": ["HSE06 single point with band energies, 2 runs (34 atoms, 12 k-points): 42 s (bands at 2 k-points) and 62 s (bands at 6 k-points) on 16 vCPUs (AMD EPYC).", "HSE06+SOC single point with band energies (34 atoms, 12 k-points, bands at 2 k-points): 25 min on 8 vCPUs (Intel Xeon).", "Together these used 3.8 vCPU-hours."]}}